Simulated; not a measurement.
{"formula": "Cr2NiPd6", "space_group": "Fmmm", "property": "altermagnetism and spin splitting", "method": {"name": "r²SCAN", "program": "dft", "known_error": "Its classing of a given order agreed with a second analysis for all 137 antiferromagnets in our tests, so it is as sure as the calculated order and structure."}, "notes": ["The remaining notes are on the crystal's structure and ground state.", "r²SCAN puts the magnetic metals Cr, Fe and Co too low in energy beside many of their compounds, so one that has been made can seem unstable, most of all where that element is among its competing phases.", "r²SCAN can give a metal moments that are too large, or that the real one lacks, and can choose the wrong order."], "values": {"is_altermagnet": false, "largest_spin_moment_within_a_sphere_μB": 3.02}, "structure": {"cell": {"a": 3.879, "b": 11.299, "c": 11.669}, "sites": [["Cr", "8i", 0, 0, 0.3358], ["Ni", "4a", 0, 0, 0], ["Pd", "8h", 0, 0.3412, 0], ["Pd", "16m", 0, 0.1592, 0.1661]], "relaxed_in": "r²SCAN", "starting_structure": "a calculated one from the Alexandria database"}, "ground_state": {"method": "r²SCAN", "program": "dft", "energy_above_hull_meV_per_atom": 33, "magnetic_order": "antiferromagnetic"}, "notes_on_the_results": {"notes": ["In the calculated order, spins are parallel out to 2.73 Å, and opposed in all of the Cr–Cr pairs at 2.79 Å and in none at 3.83 Å. The real crystal's pattern can be another.", "It isn't an altermagnet, since a translation takes one spin's atoms to the other's, which makes the two spins' bands the same at every k-point. None of the orders that were searched is one."]}}